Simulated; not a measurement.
{"formula": "CaAlH5", "space_group": "P2_1/c", "property": "electronic permittivity and Born charges", "method": {"name": "HSE06 perturbation theory, with the ions held, on the structure from r²SCAN", "program": "dft", "known_error": "In our tests of HSE06 on 19 crystals without moments, the electronic permittivity was typically 2% from the measured one, and at worst 35% too low."}, "notes": ["The indices and the reflectance, at normal incidence, hold well below the gap and above the vibrations, and the polarisability is by Clausius and Mossotti's relation. A single permittivity is a mean over directions, and the single index and the reflectance follow from the mean electronic permittivity. The principal indices are listed lowest first, and the birefringence is their spread.", "Tensors have x along a and y in the plane of a and b, and a Born tensor is that of the atom at its site's listed position, with a row for each direction of the field. An element's sites are numbered in the structure's order.", "The structure's stability wasn't tested in HSE06.", "The remaining notes are on the crystal's structure and ground state.", "The gap in r²SCAN is typically 20 to 30% too narrow, by our tests."], "caution": "Some of these results are doubtful; see the notes after them.", "values": {"electronic_permittivity": 4.03, "refractive_index": 2.01, "principal_refractive_indices": [1.979, 2.006, 2.034], "birefringence": 0.055, "reflectance_below_the_gap": 0.112, "electronic_polarisability_Å3_per_formula_unit": 8.31, "electronic_permittivity_tensor": [[4.1, 0, -0.05], [0, 3.92, 0], [-0.05, 0, 4.06]], "born_charges_e": [{"site": "Ca1", "mean": 2.29, "tensor": [[2.45, 0.21, 0.03], [0.22, 2.07, -0.04], [0.07, -0.01, 2.36]]}, {"site": "Ca2", "mean": 2.24, "tensor": [[2.13, 0.22, -0.04], [0.24, 2.06, -0.01], [-0.14, -0.03, 2.53]]}, {"site": "Al1", "mean": 2.34, "tensor": [[2.5, 0.15, -0.04], [0.21, 2.15, -0.23], [0.01, -0.14, 2.36]]}, {"site": "Al2", "mean": 2.3, "tensor": [[2.54, -0.12, -0.22], [-0.2, 2.39, 0.05], [-0.21, 0.12, 1.96]]}, {"site": "H1", "mean": -0.88, "tensor": [[-1.17, 0.05, -0.1], [0.07, -0.56, 0.01], [-0.13, 0.01, -0.91]]}, {"site": "H2", "mean": -0.89, "tensor": [[-1.11, 0.02, -0.01], [0.01, -0.6, 0.05], [0.03, 0.06, -0.96]]}, {"site": "H3", "mean": -0.93, "tensor": [[-0.96, -0.06, 0.03], [-0.12, -0.99, 0.03], [0.03, 0.02, -0.85]]}, {"site": "H4", "mean": -0.98, "tensor": [[-0.93, -0.21, 0.03], [-0.23, -1.17, 0.06], [0.03, 0.02, -0.83]]}, {"site": "H5", "mean": -0.89, "tensor": [[-0.66, 0.02, 0.13], [0.09, -1.04, -0.13], [0.15, -0.06, -0.96]]}, {"site": "H6", "mean": -0.89, "tensor": [[-0.69, 0.09, 0.13], [0.11, -1.07, -0.18], [0.11, -0.11, -0.92]]}, {"site": "H7", "mean": -0.98, "tensor": [[-0.81, -0.26, 0.1], [-0.29, -1.27, 0.29], [0.08, 0.25, -0.86]]}, {"site": "H8", "mean": -0.9, "tensor": [[-0.95, -0.01, 0.03], [-0.01, -0.76, 0.11], [0, 0.04, -0.99]]}, {"site": "H9", "mean": -0.93, "tensor": [[-1.39, 0.16, -0.01], [0.28, -0.61, -0.04], [0.01, -0.02, -0.78]]}, {"site": "H10", "mean": -0.9, "tensor": [[-0.95, 0.03, -0.05], [0, -0.6, -0.03], [-0.04, -0.06, -1.14]]}]}, "structure": {"cell": {"a": 8.309, "b": 6.901, "c": 12.346, "beta": 128.4}, "sites": [["Ca", "4e", 0.1595, 0.2296, 0.3497], ["Ca", "4e", 0.2815, 0.7693, 0.0433], ["Al", "4e", 0.2863, 0.2196, 0.6579], ["Al", "4e", 0.3059, 0.6921, 0.3106], ["H", "4e", 0.0612, 0.2137, 0.6308], ["H", "4e", 0.111, 0.7115, 0.1395], ["H", "4e", 0.1503, 0.5639, 0.3359], ["H", "4e", 0.1957, 0.6135, 0.8373], ["H", "4e", 0.2356, 0.057, 0.5381], ["H", "4e", 0.2281, 0.0979, 0.0461], ["H", "4e", 0.3842, 0.0296, 0.7875], ["H", "4e", 0.389, 0.1444, 0.3027], ["H", "4e", 0.4531, 0.6965, 0.7759], ["H", "4e", 0.4961, 0.6951, 0.4826]], "relaxed_in": "r²SCAN", "starting_structure": "a measured one from the Crystallography Open Database"}, "ground_state": {"method": "r²SCAN", "program": "dft", "energy_above_hull_meV_per_atom": 0, "magnetic_order": "none"}, "notes_on_the_results": {"notes": ["Those differ slightly, which adds to the error of any difference between the runs, and can by itself fail a check.", "The field's k-mesh was a little too coarse. So HSE06's response is corrected by two thirds of the change that r²SCAN shows from that mesh to a converged one, since HSE06's electronic permittivity changed by about that share in our tests. Uncorrected, the mean electronic permittivity is 3.98."]}, "run_times": {"this_property": ["HSE06 single point (56 atoms, 8 k-points): 15 s on 16 vCPUs (AMD EPYC).", "HSE06 DFPT permittivity and Born charges with their ground state (56 atoms, 8 k-points): 8.8 min on 32 vCPUs (Intel Xeon).", "r²SCAN DFPT permittivity and Born charges with their ground state (56 atoms, 8 k-points): 40 s on 16 vCPUs (AMD EPYC).", "r²SCAN DFPT permittivity and Born charges with their ground state (56 atoms, 24 k-points, further k-points of its own for the field's response): 24 s on 16 vCPUs (AMD EPYC).", "Together these used 5.0 vCPU-hours."]}}